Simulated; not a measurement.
{"formula": "CaMgNiH4", "space_group": "P2_13", "property": "lattice thermal conductivity", "of": {"temperature_K": 300}, "method": {"name": "the phonons' Boltzmann equation with three-phonon, four-phonon and isotope scattering, and wave-like tunnelling between branches, on forces from r²SCAN", "program": "The DFT code, phono3py 4.13 and FourPhonon 1.3, with our own scripts for the force constants", "known_error": "In our tests near 300 K, some in PBEsol, crystals that were too anharmonic for this method or had imaginary modes came out at 0.3 to 4 times the measured value."}, "notes": ["The crystal is taken as perfectly ordered, and any mixing of its elements on one kind of site, as in a solid solution, would usually lower the conductivity, and greatly if their masses differ widely.", "Wavevectors q are in the reciprocal axes of the conventional cell.", "The remaining notes are on the crystal's structure and ground state.", "The gap in r²SCAN is typically 20 to 30% too narrow, by our tests."], "caution": "Some of these results are doubtful; see the notes after them.", "structure": {"cell": {"a": 6.697}, "sites": [["Ca", "4a", 0.3212, 0.3212, 0.3212], ["Mg", "4a", 0.6643, 0.6643, 0.6643], ["Ni", "4a", 0.0461, 0.0461, 0.0461], ["H", "4a", 0.9103, 0.9103, 0.9103], ["H", "12b", 0.0483, 0.561, 0.2407]], "relaxed_in": "r²SCAN", "starting_structure": "a calculated one from the Materials Project"}, "values": {"conductivity_W_per_m_K": null}, "ground_state": {"method": "r²SCAN", "program": "dft", "energy_above_hull_meV_per_atom": 0, "magnetic_order": "none"}, "notes_on_the_results": {"notes": ["The conductivity isn't settled, since the calculation gives its phonons a mean width of 8.2% of their frequencies, which is too wide for the method, whose limit is 8%. That width may be the method's error, since the crystal has stiff bonds, with phonons up to 1668 cm⁻¹, and where such bonds swing, as in a molecular ion, this method can overstate four-phonon scattering. Without four-phonon scattering, whose calculated rates are unsure once they are so high, the mean width would be 2.3%. The fitted force constants give no imaginary phonon.", "The mesh of phonons is too coarse for it. The solution itself came to 1.63 W/(m K), as a mean over directions. That and the figures below may be far off, and count as no values. In our tests, crystals that were too anharmonic mostly came out at 0.4 to 0.9 times their measured conductivities, but CuI at 4 times. The force constants were fitted to the forces in 50 randomly displaced supercells, with Born charges found by perturbation theory with r²SCAN.", "The heat capacity is 2.21 MJ/(m³ K). In displacements as large as classical thermal motion's, the cubic forces are 25% of the harmonic ones. The strongest bonds set that figure, which says little of a loosely held atom. Over all the modes, most of which carry little heat, the phonons' widths are on average 8.2% of their frequencies, and would be 2.3% without four-phonon scattering. Four-phonon collisions make 18% of the scattering of those that carry the heat.", "Half of the heat is carried by phonons below 55 cm⁻¹, and nine tenths below 167, in a spectrum that reaches 1668 and whose widest gap runs from 881 to 1555. Half is carried by free paths of over 8.5 nm, in modes that hold 0.73% of the heat capacity. Half is carried by phonons that are faster than 2.6 km/s, and half by those that live longer than 4.2 ps. These medians follow whichever modes still carry the heat, so more scattering can raise them.", "By frequency, 15% of the heat is carried below 40 cm⁻¹, and from there, in steps of 20 cm⁻¹, the shares are 39, 9, 6, 6, 8, 4, 5 and 4%, with 4% above 200. By branch, counted from the lowest at each wavevector, the first 6 carry 12, 44, 3, 4, 4 and 2%, and the other 78 together 31%.", "These are the 8 modes with the largest shares of the heat on this mesh of 125 wavevectors, each with its number of equivalent wavevectors, its frequency, speed and lifetime, and their joint share: branch 2 at q = (1/5, 1/5, 0), ×12, 46 cm⁻¹, 3.1 km/s, 17 ps, 25.7%; branch 2 at q = (1/5, 0, 0), ×6, 33 cm⁻¹, 3.1 km/s, 12 ps, 10.8%; branch 2 at q = (1/5, 1/5, 1/5), ×8, 56 cm⁻¹, 2.6 km/s, 7.8 ps, 4.9%; branch 1 at q = (1/5, 0, 0), ×6, 32 cm⁻¹, 2.8 km/s, 6.7 ps, 4.7%; branch 1 at q = (1/5, 1/5, 0), ×12, 44 cm⁻¹, 2.5 km/s, 4.2 ps, 4.4%; branch 4 at q = (1/5, 0, 0), ×6, 61 cm⁻¹, 2.9 km/s, 2.5 ps, 2.0%; branch 9 at q = (2/5, 1/5, 0), ×12, 127 cm⁻¹, 2.2 km/s, 2.7 ps, 1.6%; branch 3 at q = (1/5, 0, 0), ×6, 53 cm⁻¹, 3.3 km/s, 2.4 ps, 1.5%. The modes nearest Γ also stand for the longer waves that the mesh misses, so their shares, and those of the lowest frequencies, depend on the mesh. The four-phonon rates are sampled at random, so the lifetime and share of a mode that is scattered mostly that way can be far off.", "It would be 31% higher without four-phonon scattering, 2% higher with one isotope of each element, and the same by relaxation times, which treat every collision as resisting the flow. Tunnelling between modes gives 19% of it, or 0.31 W/(m K), which is left out of the shares of the heat above. Our own correction for the longest sound waves, which phono3py's mesh samples poorly, gives 15% of the conductivity. In grains of 100 nm, whose walls scatter every phonon, it is 1.39 W/(m K), or 85% as much. That includes 0.31 W/(m K) of tunnelling, which was calculated again with the walls' scattering added to the modes' widths. Of the heat in those grains, tunnelling aside, half is carried below 66 cm⁻¹ and nine tenths below 175, and the lowest three branches carry 51%. Tunnelling isn't calculated again for the mean values without four-phonon scattering and with one isotope of each element, but is held at 0.31 W/(m K).", "By the fitted force constants, the lowest optical mode at Γ is 51 cm⁻¹, with 81% of its kinetic energy on Ca and 17% on Mg; and the lowest mode of the waves that double the cell, at X, is 59 cm⁻¹, with 75% of its kinetic energy on Ca and 15% on Mg. A mode can be low because its atoms are heavy, so these shares needn't show which atom is held most loosely.", "At 300 K its phonons are strongly damped. Heat then also shifts their frequencies, which is left out, and can change the value by a third or more. The widths and the four-phonon share may be too high, and the conductivity too low, since the crystal has stiff bonds, with phonons up to 1668 cm⁻¹, and where such bonds swing, as in a molecular ion, this method can overstate four-phonon scattering. Hydrogen's zero-point motion is large, and its effect on the force constants is left out. In our test, r²SCAN gave LiH 1.5 times its measured conductivity, and NaH 3 times a pressed pellet's.", "A separate calculation of its harmonic spectrum, by frozen waves, found no imaginary mode at its own wavevectors."]}, "run_times": {"this_property": ["Drawing of randomly displaced supercells: 2 s on 4 vCPUs (AMD EPYC).", "r²SCAN single point, 54 runs: from 9 s (112 atoms, 4 k-points) to 47 s (140 atoms, 12 k-points) on 16 vCPUs, summing to 19 min.", "r²SCAN DFPT permittivity and Born charges with their ground state (28 atoms, 54 k-points, further k-points of its own for the field's response): 12 s on 16 vCPUs (AMD EPYC).", "phono3py and FourPhonon, phonon Boltzmann transport with three-phonon scattering and randomly sampled four-phonon processes, after a fit of force constants to given forces (28 atoms, 125 three-phonon q-points): 1.8 min on 16 vCPUs (Intel Xeon).", "Together these used 5.6 vCPU-hours."]}}